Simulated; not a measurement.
{"step": "H2O2* → 2 OH*", "covered_by": "(EtCp)*, 3 in the cell, or 1.9 a nm²", "abbreviations": {"EtCp": "ethylcyclopentadienyl, C7H9"}, "face": "Ir(111)", "about": "Part of a network of reactions for the thermal atomic layer deposition of Ir on itself. The slab was cut from the crystal at rev-vdW-DF2's lattice (a = 3.859 Å), and is 11.1 Å thick, with its lowest 67% of atoms held. In rev-vdW-DF2's tests of this slab with Cl, CO and an adatom, a finer k-mesh than the energies' moved an energy of adsorption by up to 0.02 eV (1.0%), a wider cell (where the site was the same) by 0.05 eV (2.3%), and more held layers by 0.06 eV (2.9%), where the percentages are of those energies' mean size.", "method": "Plane-wave PAW DFT in our DFT code. rev-vdW-DF2 made the structures and vibrations, from starts that learned potentials proposed, and r²SCAN+rVV10, optB88-vdW and RPBE are single points on those structures. optB88-vdW is close kin to rev-vdW-DF2, so their agreement shows little. RPBE has no dispersion, so it binds large fragments too weakly, to the slab and to each other. A star marks what is adsorbed. Energies are electronic, with no zero-point energy unless they say so. PET-MAD ran with D3 dispersion. The slab is Ir150, with its lowest 100 atoms held, in a cell of 1.61 nm² by 30 Å, with a dipole correction. Its k-mesh is 2×2 shifted for structures and 3×3 shifted for energies, which are extrapolated from a Gaussian smearing of 0.2 eV. Each energy had a search for lower electronic states. rev-vdW-DF2's also tested for a magnet, and the other methods have spin only where it found one. In a bond or a structure the slab's atoms are marked (s) and the layer's (l), and z is from the slab's highest atom under the layer alone. Atoms count as bonded within 1.22 times the sum of their covalent radii plus 0.1 Å, and hollows of different stacking aren't told apart. Wavenumbers are with the slab held still, so by the reduced mass the stretch of a bond to one of its atoms is too low, by up to about half where that atom is much the lighter. The layer is held still too, so the stretch of a heavy atom's bond to one of its light atoms can be several times too low. The layer's copies are spectators, and whatever the equation names is added to them. Every structure has that same count, which stay whole on the slab but are arranged anew, and its energy is taken against the layer alone, as its own search arranged it, which needn't be the lowest way. What is added can squeeze the spectators into the rest of a small cell, which can cost more than on a wide face at this coverage. Only a metal atom that is added, bare or in a complex, may bond to spectators, and not if one of its ligands is their like. Any other bond to one counts as another species, and so as another step. Whether such a layer would form, or last at a process's temperature, isn't tested here. Each reactant and product is at its lowest found, in a cell of its own with the whole layer.", "the_layer_alone_in_rev-vdW-DF2": {"copies_by_their_bonds": {"C to 1 Ir (×5)": 3}}, "search": "The learned potential PET-MAD began 18 scans and 40 guesses with the bonds half made, tried tops in 64 further arrangements of the spectators, and refined the lowest. DFT tried 3 of its lowest paths, and a lower one may exist. Moves between sites, of the spectators too, are taken to be faster than the step.", "known_errors": ["Against 15 barriers of small molecules on Ru, Rh, Ir and NiAl, derived from measurements (three are those of functionals that match molecular beams, one of them RPBE), the mean absolute error was 0.41 eV (46% of the mean size) in rev-vdW-DF2, 0.50 (55%) in r²SCAN+rVV10, 0.35 (39%) in optB88-vdW and 0.16 (18%) in RPBE. On average rev-vdW-DF2 put the 7 from the gas 0.56 eV (77%) too low, the 5 splittings on the surface 0.29 eV (31%) too low and the 3 recombinations 0.28 eV (22%) too high. In rev-vdW-DF2, 29 differences between them of over 0.2 eV (0.87 on average) were 58% off, and 86% had the right sign. So rev-vdW-DF2 missed our pass mark (0.2 eV and 25%, with differences under 50% off and 85% right in sign). RPBE met it. Trends between faces are barely tested. No measured case had a halogen, a precursor or a large ligand, or was on Mo or a silicide.", "That check is of clean faces. Among spectators only two values were checked, water's binding among O on Ru and CO's barrier to burning among O on Rh (with 0.44 of a layer, against the measured 0.5), and the mean absolute error was 0.18 eV (20% of the mean size) in rev-vdW-DF2, 0.33 (37%) in r²SCAN+rVV10, 0.18 (21%) in optB88-vdW and 0.27 (30%) in RPBE. These are too few for a pass.", "A lower arrangement may exist. A fragment that is no step's reactant has seldom had such a start.", "Of 161 random states and tops on covered faces, a search twice as long from another seed found one lower by over 0.1 eV for 29 (18%), by 1.12 eV at most, and only a higher one for 25. It found one for 1 of the 2 that had none.", "In 14 random cases with no spin in the narrower cells, VASP's r²SCAN+rVV10 gave the saddles' heights over their two ends within 0.008 eV of this program's on average (1.0% of their mean size), and 0.04 eV at worst."], "outcome": "The top is a saddle that was converged on DFT's forces, with a negative curvature along its mode. DFT relaxations from its two sides gave the structures before and after it. Those could stop at 0.05 eV/Å, so either may be a shelf and no true minimum.", "top_above_the_reactants_eV": {"covered": {"rev-vdW-DF2": 0.02, "r²SCAN+rVV10": 0.06, "optB88-vdW": 0.01, "RPBE": 0.06, "range": "0.05 eV, of values near zero (0.05 eV without RPBE)"}, "clean": {"rev-vdW-DF2": 0.07, "r²SCAN+rVV10": 0.11, "optB88-vdW": 0.07, "RPBE": 0.14}}, "top_above_the_free_molecule_eV": {"covered": {"rev-vdW-DF2": -0.7, "r²SCAN+rVV10": -0.82, "optB88-vdW": -0.75, "RPBE": 0.23, "range": "1.05 eV, 168% of their mean size (0.12 eV without RPBE)", "signs": "differ, but only by RPBE's"}, "clean": {"rev-vdW-DF2": -0.59, "r²SCAN+rVV10": -0.73, "optB88-vdW": -0.6, "RPBE": 0.07}}, "top_above_the_products_eV": {"covered": {"rev-vdW-DF2": 2.45, "r²SCAN+rVV10": 2.69, "optB88-vdW": 2.49, "RPBE": 2.19, "range": "0.50 eV, 20% of their mean size (0.24 eV without RPBE)"}, "clean": {"rev-vdW-DF2": 2.45, "r²SCAN+rVV10": 2.7, "optB88-vdW": 2.44, "RPBE": 2.22}}, "reaction_energy_eV": {"covered": {"rev-vdW-DF2": -2.42, "r²SCAN+rVV10": -2.62, "optB88-vdW": -2.48, "RPBE": -2.13, "range": "0.49 eV, 20% of their mean size (0.20 eV without RPBE)", "signs": "agree"}, "clean": {"rev-vdW-DF2": -2.38, "r²SCAN+rVV10": -2.59, "optB88-vdW": -2.38, "RPBE": -2.07}}, "rise_of_the_top_from_the_clean_face_eV": {"rev-vdW-DF2": -0.11, "r²SCAN+rVV10": -0.09, "optB88-vdW": -0.15, "RPBE": 0.16, "range": "0.31 eV, 243% of their mean size (0.06 eV without RPBE)", "signs": "differ, but only by RPBE's"}, "rates": {"about": "By transition-state theory, at kT/h over the highest in free energy of the top and the two sides, with no tunnelling, diffusion or count of equivalent paths. Where two fragments meet, a constant is per site, and is to be multiplied by both coverages. The adsorbate's atoms vibrate harmonically on a rigid slab, with imaginary modes and those under 50 cm⁻¹ raised to that, which understates the entropy of what is loosely bound. They leave out the layer's own vibrations and the entropy of its arrangements.", "°C": [200, 300, 400], "forward": {"rev-vdW-DF2_zero_point_change_to_the_top_eV": -0.03, "rev-vdW-DF2_prefactor_over_the_top_at_300_°C_per_s": "4.9e+12", "log10_rate_constant_per_s": {"rev-vdW-DF2": [12.7, 12.7, 12.8], "r²SCAN+rVV10": [12.3, 12.4, 12.5], "optB88-vdW": [12.8, 12.8, 12.9], "RPBE": [12.4, 12.5, 12.5], "range": [0.5, 0.4, 0.4], "range_without_RPBE": [0.5, 0.4, 0.4]}}, "backward": {"rev-vdW-DF2_zero_point_change_to_the_top_eV": 0.0, "rev-vdW-DF2_prefactor_over_the_top_at_300_°C_per_s": "3.3e+12", "log10_rate_constant_per_s": {"rev-vdW-DF2": [-13.5, -9.0, -5.8], "r²SCAN+rVV10": [-16.1, -11.1, -7.6], "optB88-vdW": [-14.0, -9.4, -6.1], "RPBE": [-10.8, -6.7, -3.9], "range": [5.3, 4.4, 3.7], "range_without_RPBE": [2.6, 2.1, 1.8]}}, "from_the_gas": {"about": "Of an ideal gas that is trapped at every collision, and then either leaves or takes this step, on 15 sites a nm². It assumes a free way to where the path begins, which may be a ready hole in the layer, so the real chance may be orders of magnitude lower.", "collisions_per_site_and_s_at_10_Pa": [14000.0, 13000.0, 12000.0], "log10_chance_per_collision_if_the_way_in_is_free": {"rev-vdW-DF2": [0.0, 0.0, 0.0], "r²SCAN+rVV10": [0.0, 0.0, 0.0], "optB88-vdW": [0.0, 0.0, 0.0], "RPBE": [-5.7, -5.1, -4.7], "range": [5.7, 5.1, 4.7], "range_without_RPBE": [0.0, 0.0, 0.0]}}}, "in_rev-vdW-DF2": {"apart": {"H2O2*": "no bond to the slab", "OH*": "O to 1 Ir"}, "along_the_path": {"before": {"eV_against_the_top_on_the_structures_mesh": -0.02, "parting_O1–O3_Å": 1.49, "bonded": "no bond to the slab"}, "top": {"eV_against_the_top_on_the_structures_mesh": 0.0, "parting_O1–O3_Å": 1.6, "bonded": "O to 1 Ir"}, "after": {"eV_against_the_top_on_the_structures_mesh": -2.25, "parting_O1–O3_Å": 2.56, "bonded": "O to 1 Ir (×2)"}}, "at_the_top": {"bonds_to_the_slab_Å": {"O3–Ir(s)": [2.17]}, "own_bonds_Å": {"O1–H2": 1.0, "O1–O3": 1.6, "O3–H4": 0.99}, "bader_charge_e": -0.16, "bader_charges_e": {"O1": -0.61, "H2": 0.51, "O3": -0.62, "H4": 0.56}, "work_function_eV": {"the_layer_alone": 3.85, "with_it": 3.99}, "wavenumbers_cm-1": "338i 74 91 147 183 350 386 613 1065 1245 3187 3400", "to_the_nearest_spectators_Å": ["O3–H(l) 2.40", "H4–H(l) 2.48", "H2–H(l) 2.64"], "structure_Å": "O1 0.00 0.00 2.79; H2 0.08 -0.60 1.99; O3 -0.06 1.37 1.96; H4 -1.03 1.54 2.02; Ir(s) 0.08 1.27 -0.20; H(l) 2.01 2.53 2.29; H(l) -1.25 4.00 2.31; H(l) -1.56 -2.61 2.47"}}, "notes": ["H2O2* is bound differently on the clean face (O to 1 Ir), so the two faces' values are of unlike states.", "Some of the clean face's values are from a cell of another width.", "In RPBE the reactant lies above the free molecule at this structure, so barriers and rates from that state mean little there."], "doubts": ["The barrier to getting through the layer from the gas has no estimate here, and may be what limits this step."], "run_times": ["a search for a fragment's layers with the learned potential PET-MAD (262 atoms): 4,219 s on 16 vCPUs (AMD EPYC).", "anneals by molecular dynamics, and relaxations with a learned potential, and not DFT (198 atoms): 129 s on one shared H100.", "relaxations with a learned potential, and not DFT (198 atoms): 2 s on one shared H100.", "rev-vdW-DF2 relaxation of a slab in our DFT code, 4 runs (198 atoms): 288 to 540 s each on 16 vCPUs (AMD EPYC).", "a run of our DFT code that needed more memory, 2 runs (198 atoms): 354 to 375 s each on 16 vCPUs (AMD EPYC).", "rev-vdW-DF2 single point on a slab in our DFT code, with a search for lower electronic states, 3 runs (198 to 202 atoms): 757 to 1,142 s each on 32 vCPUs (AMD EPYC).", "a search for a fragment's poses with the learned potential PET-MAD (154 atoms): 381 s on 16 vCPUs (AMD EPYC).", "a search for a step's saddles with the learned potential PET-MAD, 2 runs (154 to 202 atoms): 4,136 to 4,408 s each on 16 vCPUs (AMD EPYC, Intel Xeon).", "a search for a fragment's poses among spectators with the learned potential PET-MAD (202 atoms): 1,391 s on 16 vCPUs (Intel Xeon).", "rev-vdW-DF2 search for a saddle and its ends in our DFT code, with the learned potential PET-MAD choosing the steps (202 atoms): 3,485 s on 16 vCPUs (AMD EPYC).", "r²SCAN+rVV10 single point on a slab in our DFT code, with a search for lower electronic states (198 atoms): 1,107 s on 16 vCPUs (AMD EPYC).", "optB88-vdW single point on a slab in our DFT code, with a search for lower electronic states (198 atoms): 340 s on 16 vCPUs (AMD EPYC).", "RPBE single point on a slab in our DFT code, with a search for lower electronic states (198 atoms): 311 s on 16 vCPUs (AMD EPYC).", "rev-vdW-DF2 single point on a slab in our DFT code, with a search for lower electronic states (198 atoms): 130 s on 16 vCPUs (AMD EPYC).", "r²SCAN+rVV10 single point on a slab in our DFT code, with a search for lower electronic states (202 atoms): 370 s on 32 vCPUs (AMD EPYC).", "optB88-vdW single point on a slab in our DFT code, with a search for lower electronic states (202 atoms): 184 s on 32 vCPUs (Intel Xeon).", "RPBE single point on a slab in our DFT code, with a search for lower electronic states (202 atoms): 156 s on 32 vCPUs (AMD EPYC).", "rev-vdW-DF2 force constants of an adsorbate by finite differences in our DFT code (202 atoms): 1,166 s on 16 vCPUs (AMD EPYC)."]}